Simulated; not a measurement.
{"film": "RhAl", "face": "RhAl(110)", "precursor": "Rh(CH2CHCH2)3", "co_reactants": ["AlCl3", "H2"], "about": "A calculated cycle of thermal atomic layer deposition (ALD), in growth on one face of the film itself, so it says nothing of nucleation on another material. Its values are calculated, and use a measurement only where they say so. The precursor and the process may never have been tried, and volatility wasn't calculated. * marks an adsorbed species, (g) a gas and (s) a solid. Formulas show which atoms are joined, and no multiple bonds.", "caveat": "In rev-vdW-DF2's tests of this slab with Cl, CO and an adatom, a finer k-mesh than the energies' moved an energy of adsorption by up to 0.04 eV (2.3%), a wider cell (where the site was the same) by 0.009 eV (0.5%), and more held layers by 0.06 eV (3.7%), where the percentages are of those energies' mean size.", "series": ["Thermal ALD on RhAl(110) with AlCl3 and then H2, in which the metal's precursor changes", "Thermal ALD on RhAl(110) from Rh(CH2CHCH2)3, in which the co-reactant changes", "Thermal ALD from Rh(CH2CHCH2)3 and AlCl3 and then H2, in which the film or its face changes"], "conditions": "Rh(CH2CHCH2)3 at 10 Pa for 2 s, then AlCl3 at 100 Pa for 10 s, then H2 at 100 Pa for 10 s, each followed by 5 s in vacuum. Single AlCl3 units are in equilibrium with larger molecules, which are taken to land as such units with no barrier.", "method": {"slab": "The slab was cut from the crystal at rev-vdW-DF2's lattice (a = 2.990 Å), and is 6.4 Å thick, with its lowest 50% of atoms held and Al and Rh outermost. In rev-vdW-DF2 it had the lowest surface energy of 8 endings of 5 low-index faces that aren't polar, each in its smallest cell, at chemical potentials midway between those of the film's equilibria with its two neighbouring solids.", "dft": "Plane-wave PAW DFT in our DFT code. Each adsorbed fragment and each step was calculated alone on a slab about 11 to 14 Å wide. Learned potentials proposed poses and paths, and rev-vdW-DF2 gave the structures and the adsorbates' harmonic vibrations. r²SCAN+rVV10, optB88-vdW and RPBE are single points on those. optB88-vdW is close kin to rev-vdW-DF2, so their agreement shows little. RPBE has no dispersion, and can leave a molecule unbound on those structures, which acts as a false barrier to its landing, so its kinetics means little for bulky precursors.", "network": "The steps were listed by rule: the loss of each ligand, the scissions of small fragments, chosen transfers of H and of ligands, and the ways to volatile products. A step outside that list may be faster. A metal complex or silane that any of our cycles doses is taken only in the pose in which it lands, even where a step makes it on the face. Some have a form that is lower by 0.2 to about 2 eV, so such a step can be far too slow. A larger ligand breaks down only by the one or two routes that a rough search with the learned potential PET-MAD found easiest, and takes H in one order. That choice matters: for one Ru precursor, adding other cycles' carbon fragments cut the growth 7 to 600 times, and the precursor's own deposition thousands of times. The co-reactant by itself runs on all this cycle's steps, which depend on the precursor's ligands, so its own deposit, and whether growth counts as self-limited, can differ greatly between cycles on one face.", "rates": "Harmonic transition-state theory, on the adsorbates' own modes less a saddle's lowest, with those under 50 cm⁻¹ raised to that, and ideal gases with their full entropy. There's no tunnelling, and equivalent paths count once. Diffusion and a molecule's landing in its adsorbed state are assumed to have no barrier. An atom joins or leaves a solid, with no barrier, as a bare adatom. On a flat face a lone one usually lies well above the solid, so the last ligand may leave more easily at a real step or island. A metal atom can also do so with one of the face's O, as at a kink, and in a further run with one halogen. Either can give etching, which may or may not be real. Where DFT's layers of a compound film's own elements, or of Al or Zn, gather into islands, atoms also pass straight between those and the solids, which can speed etching as well as growth, though a step's values are a lone adatom's. Other atoms first have to leave theirs.", "simulation": "Our own mean-field rate equations, with 15 sites a nm² and nothing fitted to measurements, ran from the clean face for up to 100 cycles. Residues can go on building up for thousands, so even a growth that isn't marked as still changing may later fall, or stop. By-products never return, one with a metal, Si or B but no C or H leaves no faster than its vapour pressure in that functional allows (where it isn't also a reactant, and the calculated solids and 100 Pa of O2 can make it up; RPBE's is often many powers of ten above the others', and can give false etching), and the face keeps its structure. In a cycle, residues stay on top and block the face, and a solid that their chemical potentials favour is only noted. The precursor was also run by itself, on the steps that all its cycles on this face share, and once more with its metal's carbides, nitrides, oxides and phosphides free to grow and one atomic layer of the film within reach. Any carbon of its own can also become graphite, with no barrier, in a third such run, and in no other. In those three its own O, and its N except on a nitride, are crowded as its other fragments are. No other solid has a surface of its own, so the model can miss the growth of an oxide that ends a real window. The cycles ended sooner only where they repeated exactly, or were very slow to integrate. Any others are marked as still changing if their deposit varied by over 5% plus 0.005 atoms a nm² in the last 30, unless they swing. A swing's mean can depend on the time steps. The metal and each calculated compound of the film's two elements can grow, with no barrier to nucleation or to mixing, though a bare metal atom reaches a compound only through its pure solid, and one atomic layer of the earlier film can react in each cycle, or in the whole of a reactant's run by itself. Many windows rest on that depth. Bare foreign adatoms that are under 1e-20 a site name no solid, unless the face also holds islands of them, or bare carbon chains. A gas whose solids weren't calculated is assumed to have another halide's vapour pressure: RhCl3 takes RhI3's. In rev-vdW-DF2 at 300 °C, 37 pairs of one metal's like chlorides, bromides and iodides, of which at least one was under 100 Pa, differed by a mean 0.8 powers of ten (6% of the free energy of vaporisation), and Mo's and Rh's fluorides by up to 4.", "crowding": "A fragment's binding weakens as in DFT's layers of it, or of one with the same two or more atoms other than H, and steeply beyond the densest, which a small cell can make too sharp for a large ligand. Any other, and NH3, is raised by the layer's spreading pressure times its van der Waals footprint, and if it's volatile by at most its binding. Any attraction in DFT's layers is left out, unless single atoms gather into islands. A gas with a calculated vapour pressure counts as volatile above 1e-4 Pa, a sharp switch that can itself start or stop the growth. Only this cycle's own layers lend their curves, so another cycle on this face may crowd the same fragment differently. A molecule that may lie on top of the layer takes almost no room, so one that evaporates slowly can pile up past a layer. A metal complex's saddle is raised as its reactants are, and any other by the mean of its two sides. There are no hydrogen bonds between unlike species, so NH3 and H2O are hindered too much. In 5678 of our rev-vdW-DF2 calculations of a fragment or a saddle in a layer of another, made after this rule was chosen, the mean rise was 0.52 eV, and 0.80 eV by this rule, whose mean error was 0.50 eV (77% of the rises' mean size). 40% of those layers were of O, CO, Cl or F, and 75% on pure metals. A full layer can jam, since a step's products need their whole size in it, which can give a false lack of growth. Growth can be very sensitive to those sizes: making one residue 7% smaller cut one cycle's a hundredfold, and giving fragments that differ only in H their own sizes, in place of one, moved some onsets by over 200 K, in several functionals alike. The model also assumes that H crowds only H, that bare metal atoms crowd only each other, that a co-reactant's own O, N, halogen, Si, B, Al or Zn species crowd only each other (but for O beside a halide or oxide precursor), and that all the rest crowd each other. In DFT's layers those groups do crowd each other. The assumption stands in for a real layer's defects and for reactions on top of it, so the groups' amounts can add up to more than a real face holds. One further run has a single group. Where a layer was calculated in two cells, and its lone fragment binds more strongly in the wider one than in the narrower, that gain is left out, as is any smaller repulsion."}, "checks_against_measurements": ["This model missed our pass mark against published processes (70% of each outcome right, and temperatures within 50 K, better than guessing their median and 75% in order). So did an earlier version, whose cases guided its changes. It ran at its own doses, on flat faces, and is fitted to no case, but wasn't built blind to any. Growth counted, self-limited or not, at any temperature that the paper tried, unless one foreign solid stayed favoured. The figures are rev-vdW-DF2's. Its new cases are too few for a pass. Of 6 processes that grew the metal, it grew it in 3, but all of those are just old cases with one more dose. In 6 that grew an oxide or a nitride, it grew no metal, but nothing else either. For 7 precursors, its temperatures of decomposition were a mean 219 K from the published ones (42% of the absolute temperature; +162 K with its sign), or 120 K (23%; +40 K) if their carbon can become graphite, against 85 K for guessing their median. Many of the published ones are only upper bounds, and one is disputed. On the old cases, which are no test of the changes, it grew the metal in 19 of the 24 that did (RPBE in 4, and rev-vdW-DF2 in 2 if every adsorbate crowds every other), and wrongly in 3 of the 11 that didn't. It was off by 78 K (16%; +58 K) in 18 lowest reported temperatures of growth, against 47 K for guessing, and by 267 K (50%; +255 K) in 8 of decomposition, or 126 K (24%; +37 K) with graphite, against 86 K. Temperatures outside 50 to 650 °C count as those ends, and without graphite 9 of the 15 precursors didn't decompose below 650 °C. Most of the processes that grew the metal burn the ligands of Ru, Rh or Ir, and none confirms the model's growth from a chloride, or of a silicide or an aluminide.", "Against the tabulated enthalpies of 26 whole reactions of 12 precursors (halides, carbonyls and RuO₄), for each molecule of precursor, the mean absolute error was 1.57 eV (47% of the mean size) in rev-vdW-DF2, 1.59 (47%) in r²SCAN+rVV10, 1.94 (57%) in optB88-vdW and 1.76 (52%) in RPBE. Every one was too far uphill in every method, so the methods' spread doesn't show this error. VASP repeated three of them in all but RPBE, and was a further 0.05 to 0.36 eV uphill (2% to 13% of the error). In rev-vdW-DF2, 93 differences between them of over 0.3 eV (5.1 on average) were 15% off, and 95% had the right sign. So rev-vdW-DF2 missed our pass mark (0.5 eV and 15%). For 3 that burn two precursors' ligands, the mean absolute error was 5.53 eV (8.9% of the mean size) in rev-vdW-DF2, 4.46 (7.1%) in r²SCAN+rVV10, 5.67 (9.1%) in optB88-vdW and 4.88 (7.8%) in RPBE. So rev-vdW-DF2 missed our pass mark (the same).", "Against 15 barriers of small molecules on Ru, Rh, Ir and NiAl, derived from measurements (three are those of functionals that match molecular beams, one of them RPBE), the mean absolute error was 0.41 eV (46% of the mean size) in rev-vdW-DF2, 0.50 (55%) in r²SCAN+rVV10, 0.35 (39%) in optB88-vdW and 0.16 (18%) in RPBE. On average rev-vdW-DF2 put the 7 from the gas 0.56 eV (77%) too low, the 5 splittings on the surface 0.29 eV (31%) too low and the 3 recombinations 0.28 eV (22%) too high. In rev-vdW-DF2, 29 differences between them of over 0.2 eV (0.87 on average) were 58% off, and 86% had the right sign. So rev-vdW-DF2 missed our pass mark (0.2 eV and 25%, with differences under 50% off and 85% right in sign). RPBE met it. Trends between faces are barely tested. No measured case had a halogen, a precursor or a large ligand, or was on Mo or a silicide.", "Against 9 binding energies of H, O and small molecules on Ru, Rh and Ir, derived from measurements, the mean absolute error was 0.33 eV (29% of the mean size) in rev-vdW-DF2, 0.49 (43%) in r²SCAN+rVV10, 0.33 (29%) in optB88-vdW and 0.29 (25%) in RPBE. In rev-vdW-DF2, all of them were too strong. RPBE's error is mostly that of NH₃ and two alkanes, which it binds too weakly or not at all. In rev-vdW-DF2, 7 differences between them of over 0.2 eV (0.61 on average) were 25% off, and 100% had the right sign. So rev-vdW-DF2 missed our pass mark (0.2 eV and 25%, with differences under 50% off and 85% right in sign). Trends between faces are barely tested. No measured case had a halogen, a precursor or a large ligand, or was on Mo or a compound."], "this_network": {"fragments": 53, "steps": {"with a saddle": 70, "with no saddle on their lowest proposed path": 2, "with an estimated top": 2, "dropped, since a fragment of theirs falls apart by itself": 1}, "layers": 11}, "how_steps_are_given": "Each functional's list is the reaction energy and the barrier (electronic, in eV), and log10 of the rate constant per second at 200, 300 and 400 °C. All are for the bare face, and count from reactants that lie apart, so crowding changes them. A rate is the constant times each reactant's coverage, and a landing's is for one site at its dose's pressure. The bonds and the prefactor are rev-vdW-DF2's, and the prefactor goes with the electronic barrier at 300 °C. The lists of fastest steps rank only scissions, chosen transfers and desorption, and not additions or most other reverse steps, which may be faster.", "cycle": {"simulation": "rev-vdW-DF2's at 325 °C", "outcome": "self-limited growth", "its last cycle's balance for each Rh atom, to two figures, without traces but with side reactions, which an endless supply of gas can make huge": "Rh(CH2CHCH2)3(g) + 0.11 [AlCl3]2(g) + 0.79 AlCl3(g) + 3 H2(g) → RhAl(s) + 2 CH3CHCH2(g) + 1.5 C2H4(g) + 3 HCl(g)", "route": "One closed route along that cycle's net flows, for one unit of RhAl. Others run beside it, so its net reaction needn't be the balance.", "net": {"reaction": "Rh(CH2CHCH2)3(g) + AlCl3(g) + 3 H2(g) → RhAl(s) + 3 CH3CHCH2(g) + 3 HCl(g)", "electronic energy, and free energy at 200, 300 and 400 °C with each gas at 1 bar, in eV": {"rev-vdW-DF2": [-1.08, -2.01, -2.25, -2.49], "r²SCAN+rVV10": [-1.17, -2.11, -2.35, -2.58], "optB88-vdW": [-0.83, -1.76, -2.0, -2.23], "RPBE": [-1.62, -2.55, -2.8, -3.03]}, "agreement": "The functionals agree on the sign at 300 °C, where they differ by up to 0.80 eV, or 34% of its mean size.", "by_other_methods": {"about": "Enthalpy at 298 K, partly from measurement. The gases and the solid's free atoms are in each method, in Gaussians, with rev-vdW-DF2's vibrations. The atoms condense by their elements' measured enthalpies of sublimation (CRC Handbook, 2000), and a compound forms from its elements in rev-vdW-DF2. It has no spin–orbit coupling, whose lowering of a heavy atom would put deposition further downhill. No rate or simulation uses it. Against the tabulated enthalpies of 12 reductions of gaseous halides and oxides by H₂, the mean absolute error was 0.46 eV (20% of the mean size) in ωB97M-V, 0.55 (23%) in ωB97M(2) and 0.35 (15%) in CCSD(T). So ωB97M-V missed our pass mark (0.5 eV and 15%). On the 26 reactions by which the slabs' methods were checked, the mean absolute error was 0.72 eV (21% of the mean size) in ωB97M-V, 0.85 (25%) in ωB97M(2) and 0.32 (9.4%) in CCSD(T). On the 3 that burn ligands, the mean absolute error was 1.68 eV (2.7% of the mean size) in ωB97M-V, 1.68 (2.7%) in ωB97M(2) and 0.32 (2.1%) in CCSD(T) (on the 1 that gave a value). No scored case had Rh or Ir.", "enthalpy_at_25_°C_eV": {"CCSD(T)": -0.95, "ωB97M-V": -1.53, "ωB97M(2)": -0.77}}}, "doses": [{"dose": "Rh(CH2CHCH2)3", "sum": "Rh(CH2CHCH2)3(g) → Rh(s) + 3 CH2CCH* + 3 H2(g)", "steps": [{"step": "Rh(CH2CHCH2)3(g) → Rh(CH2CHCH2)3*", "rev-vdW-DF2": [-0.8, 0.0, 3.7, 3.7, 3.7], "r²SCAN+rVV10": [-1.04, 0.0, 3.7, 3.7, 3.7], "optB88-vdW": [-0.82, 0.0, 3.7, 3.7, 3.7], "RPBE": [0.41, 0.41, -5.4, -4.5, -3.8]}, {"step": "Rh(CH2CHCH2)3* → Rh(CH2CHCH2)2(CH2CHCH)* + H*", "rev-vdW-DF2": [-1.66, 0.57, 8.0, 8.9, 9.5], "r²SCAN+rVV10": [-1.82, 0.59, 7.7, 8.6, 9.3], "optB88-vdW": [-1.44, 0.61, 7.6, 8.5, 9.2], "RPBE": [-0.46, 0.71, 6.4, 7.6, 8.4], "bonds_at_the_saddle": "C–H 1.62 Å", "log10_prefactor": 13.9}, {"step": "Rh(CH2CHCH2)2(CH2CHCH)* → Rh(CH2CHCH2)2* + CH2CHCH*", "rev-vdW-DF2": [-0.23, 0.5, 9.0, 9.9, 10.5], "r²SCAN+rVV10": [-0.38, 0.36, 10.5, 11.1, 11.6], "optB88-vdW": [-0.2, 0.48, 9.3, 10.1, 10.7], "RPBE": [-0.38, 0.4, 10.2, 10.9, 11.3], "bonds_at_the_saddle": "Rh–C 2.98 Å", "log10_prefactor": 14.3}, {"step": "Rh(CH2CHCH2)2* → Rh(CH2CHCH2)(CH2CHCH)* + H*", "rev-vdW-DF2": [-0.48, 0.44, 9.4, 10.1, 10.6], "r²SCAN+rVV10": [-0.5, 0.44, 9.3, 10.0, 10.5], "optB88-vdW": [-0.47, 0.46, 9.1, 9.8, 10.3], "RPBE": [-0.55, 0.36, 10.1, 10.7, 11.1], "bonds_at_the_saddle": "C–H 1.56 Å", "log10_prefactor": 13.9}, {"step": "Rh(CH2CHCH2)(CH2CHCH)* → Rh(CH2CHCH2)* + CH2CHCH*", "note": "Its lowest proposed path had no saddle. Any further barrier is the height of a pose on that path over the lowest one.", "rev-vdW-DF2": [1.11, 1.5, 3.5, 5.0], "r²SCAN+rVV10": [1.1, 1.12, 1.7, 3.7, 5.2], "optB88-vdW": [1.07, 1.11, 1.9, 3.8, 5.2], "RPBE": [0.91, 1.01, 2.9, 4.7, 6.0], "log10_prefactor": 13.6}, {"step": "Rh(CH2CHCH2)* → Rh(CH2CHCH)* + H*", "rev-vdW-DF2": [0.13, 0.71, 6.4, 7.5, 8.2], "r²SCAN+rVV10": [0.11, 0.67, 6.8, 7.8, 8.5], "optB88-vdW": [0.28, 0.87, 4.7, 6.1, 7.0], "RPBE": [0.54, 1.02, 3.1, 4.7, 5.8], "bonds_at_the_saddle": "C–H 1.68 Å", "log10_prefactor": 13.7}, {"step": "Rh(CH2CHCH)* → Rh* + CH2CHCH*", "rev-vdW-DF2": [0.7, 0.94, 3.5, 5.2, 6.5], "r²SCAN+rVV10": [0.66, 0.96, 3.3, 5.1, 6.3], "optB88-vdW": [0.64, 0.87, 4.3, 5.9, 7.0], "RPBE": [0.62, 0.9, 4.0, 5.6, 6.8], "bonds_at_the_saddle": "Rh–C 2.92 Å", "log10_prefactor": 13.5}, {"step": "CH2CHCH* → CH2CCH* + H*", "times": "3", "rev-vdW-DF2": [-0.43, 0.82, 5.6, 6.9, 7.9], "r²SCAN+rVV10": [-0.51, 0.85, 5.4, 6.7, 7.6], "optB88-vdW": [-0.33, 0.89, 4.9, 6.3, 7.3], "RPBE": [-0.35, 0.94, 4.4, 5.9, 7.0], "bonds_at_the_saddle": "C–H 1.49 Å", "log10_prefactor": 14.1}, {"step": "2 H* → H2*", "times": "3", "rev-vdW-DF2": [0.47, 0.48, 7.8, 8.9, 9.7], "r²SCAN+rVV10": [0.49, 0.49, 7.6, 8.8, 9.6], "optB88-vdW": [0.45, 0.48, 8.0, 9.1, 9.9], "RPBE": [0.43, 0.45, 8.3, 9.3, 10.0], "bonds_at_the_saddle": "H–H 1.18 Å", "log10_prefactor": 13.2}, {"step": "H2* → H2(g)", "times": "3", "rev-vdW-DF2": [0.52, 0.52, 9.4, 10.3, 10.9], "r²SCAN+rVV10": [0.71, 0.71, 7.3, 8.5, 9.4], "optB88-vdW": [0.41, 0.41, 10.5, 11.2, 11.6], "RPBE": [0.3, 0.3, 11.7, 12.1, 12.5], "log10_prefactor": 14.8}, {"step": "Rh* → Rh(s)", "reaction_energy_eV": {"rev-vdW-DF2": -1.04, "r²SCAN+rVV10": -1.07, "optB88-vdW": -0.93, "RPBE": -0.76}}]}, {"dose": "AlCl3", "sum": "Rh(s) + AlCl3(g) → RhAl(s) + 3 Cl*", "steps": [{"step": "AlCl3(g) → AlCl3*", "rev-vdW-DF2": [-1.94, 0.0, 4.0, 4.7, 4.8], "r²SCAN+rVV10": [-2.15, 0.0, 3.1, 4.2, 4.7], "optB88-vdW": [-1.94, 0.0, 3.8, 4.7, 4.8], "RPBE": [-0.94, 0.0, 4.8, 4.8, 4.8]}, {"step": "AlCl3* → AlCl2* + Cl*, with no saddle by assumption", "note": "Many starts of AlCl3* fell apart as they relaxed on the learned potential PET-MAD, so the simulation lets it split and rejoin with no saddle, beside any path that has one. DFT didn't test that.", "reaction_energy_eV": {"rev-vdW-DF2": -0.16, "r²SCAN+rVV10": -0.18, "optB88-vdW": -0.12, "RPBE": -0.13}}, {"step": "AlCl2* → AlCl* + Cl*", "rev-vdW-DF2": [-0.09, 0.13, 11.2, 11.4, 11.6], "r²SCAN+rVV10": [-0.19, 0.08, 11.7, 11.9, 12.0], "optB88-vdW": [-0.02, 0.17, 10.9, 11.2, 11.4], "RPBE": [0.03, 0.21, 10.4, 10.8, 11.1], "bonds_at_the_saddle": "Al–Cl 2.70 Å", "log10_prefactor": 12.6}, {"step": "AlCl* → Al* + Cl*", "rev-vdW-DF2": [0.78, 0.94, 2.5, 4.2, 5.4], "r²SCAN+rVV10": [0.82, 1.05, 1.3, 3.3, 4.6], "optB88-vdW": [0.82, 0.96, 2.2, 4.0, 5.3], "RPBE": [1.17, 1.28, -1.1, 1.3, 2.9], "bonds_at_the_saddle": "Al–Cl 2.81 Å", "log10_prefactor": 12.5}, {"step": "Rh(s) + Al* → RhAl(s)", "reaction_energy_eV": {"rev-vdW-DF2": -1.54, "r²SCAN+rVV10": -1.76, "optB88-vdW": -1.51, "RPBE": -1.76}}]}, {"dose": "H2", "sum": "3 CH2CCH* + 6 H2(g) + 3 Cl* → 3 CH3CHCH2(g) + 3 HCl(g)", "steps": [{"step": "H2(g) → H2*", "times": "6", "rev-vdW-DF2": [-0.52, 0.0, 5.8, 5.7, 5.7], "r²SCAN+rVV10": [-0.71, 0.0, 5.8, 5.7, 5.7], "optB88-vdW": [-0.41, 0.0, 5.8, 5.7, 5.7], "RPBE": [-0.3, 0.0, 5.8, 5.7, 5.7]}, {"step": "H2* → 2 H*", "times": "6", "rev-vdW-DF2": [-0.47, 0.01, 13.0, 13.1, 13.1], "r²SCAN+rVV10": [-0.49, 0.0, 13.0, 13.1, 13.1], "optB88-vdW": [-0.45, 0.03, 13.0, 13.1, 13.1], "RPBE": [-0.43, 0.02, 13.0, 13.1, 13.1], "bonds_at_the_saddle": "H–H 1.18 Å", "log10_prefactor": 13.2}, {"step": "CH2CCH* + H* → CH2CHCH*", "times": "3", "rev-vdW-DF2": [0.43, 1.25, -0.3, 2.0, 3.7], "r²SCAN+rVV10": [0.51, 1.36, -1.5, 1.0, 2.8], "optB88-vdW": [0.33, 1.22, 0.0, 2.3, 3.9], "RPBE": [0.35, 1.29, -0.8, 1.6, 3.3], "bonds_at_the_saddle": "C–H 1.49 Å", "log10_prefactor": 13.0}, {"step": "CH2CHCH* + H* → CH2CHCH2*", "times": "3", "rev-vdW-DF2": [-0.54, 0.51, 7.3, 8.3, 9.0], "r²SCAN+rVV10": [-0.45, 0.56, 6.9, 7.9, 8.7], "optB88-vdW": [-0.61, 0.52, 7.3, 8.3, 9.0], "RPBE": [-0.67, 0.51, 7.3, 8.4, 9.1], "bonds_at_the_saddle": "C–H 1.65 Å", "log10_prefactor": 12.8}, {"step": "CH2CHCH2* + H* → CH3CHCH2*", "times": "3", "rev-vdW-DF2": [0.12, 0.78, 4.6, 6.1, 7.2], "r²SCAN+rVV10": [0.17, 0.81, 4.3, 5.9, 7.0], "optB88-vdW": [0.03, 0.81, 4.3, 5.9, 7.0], "RPBE": [-0.07, 0.76, 4.9, 6.3, 7.4], "bonds_at_the_saddle": "C–H 1.55 Å", "log10_prefactor": 13.0}, {"step": "CH3CHCH2* → CH3CHCH2(g)", "times": "3", "rev-vdW-DF2": [1.03, 1.03, 6.9, 8.6, 9.8], "r²SCAN+rVV10": [1.19, 1.19, 5.1, 7.2, 8.6], "optB88-vdW": [0.98, 0.98, 7.4, 9.0, 10.2], "RPBE": [0.2, 0.2, 13.0, 13.1, 13.1], "log10_prefactor": 17.7}, {"step": "Cl* + H* → HCl*", "times": "3", "rev-vdW-DF2": [1.51, 1.58, -2.6, 0.3, 2.4], "r²SCAN+rVV10": [1.77, 1.77, -4.4, -1.1, 1.1], "optB88-vdW": [1.45, 1.56, -2.5, 0.4, 2.5], "RPBE": [1.17, 1.42, -0.9, 1.7, 3.5], "bonds_at_the_saddle": "Cl–H 1.52 Å", "log10_prefactor": 14.2}, {"step": "HCl* → HCl(g)", "times": "3", "rev-vdW-DF2": [0.25, 0.25, 11.3, 11.6, 11.9], "r²SCAN+rVV10": [0.26, 0.26, 11.2, 11.6, 11.8], "optB88-vdW": [0.28, 0.28, 10.9, 11.4, 11.6], "RPBE": [-0.01, 0.0, 13.0, 13.1, 13.1], "log10_prefactor": 13.9}]}]}, "competing_reactions": {"fastest_steps_of_each_reactant_and_ligand": {"Rh(CH2CHCH2)3*": [{"step": "Rh(CH2CHCH2)3* → Rh(CH2CHCH2)3(g)", "rev-vdW-DF2": [0.8, 0.8, 9.3, 10.7, 11.6], "r²SCAN+rVV10": [1.04, 1.04, 6.7, 8.6, 9.8], "optB88-vdW": [0.82, 0.82, 9.2, 10.6, 11.5], "RPBE": [-0.41, 0.0, 13.0, 13.1, 13.1], "log10_prefactor": 17.7}, {"step": "Rh(CH2CHCH2)3* → Rh(CH2CHCH2)2(CH2CHCH)* + H*", "values": "as above"}, {"step": "Rh(CH2CHCH2)3* → Rh(CH2CHCH2)2* + CH2CHCH2*", "note": "Its top isn't a converged saddle, but is held where a learned potential's was.", "rev-vdW-DF2": [-2.44, 0.78, 5.4, 6.7, 7.6], "r²SCAN+rVV10": [-2.65, 0.84, 4.7, 6.2, 7.2], "optB88-vdW": [-2.25, 0.78, 5.4, 6.7, 7.7], "RPBE": [-1.52, 0.87, 4.4, 5.9, 7.0], "log10_prefactor": 13.6}], "AlCl3*": [{"step": "AlCl3* → AlCl2* + Cl*", "rev-vdW-DF2": [-0.16, 0.0, 12.9, 12.9, 12.8], "r²SCAN+rVV10": [-0.18, 0.0, 13.0, 13.1, 13.1], "optB88-vdW": [-0.12, 0.02, 12.5, 12.5, 12.6], "RPBE": [-0.13, 0.06, 12.2, 12.3, 12.3], "bonds_at_the_saddle": "Al–Cl 2.92 Å", "log10_prefactor": 12.9}, {"step": "AlCl3* → AlCl3(g)", "rev-vdW-DF2": [1.94, 1.94, -3.5, -0.1, 2.3], "r²SCAN+rVV10": [2.15, 2.15, -5.7, -1.9, 0.7], "optB88-vdW": [1.94, 1.94, -3.5, -0.1, 2.2], "RPBE": [0.94, 0.94, 7.1, 8.6, 9.7], "log10_prefactor": 16.9}], "H2*": [{"step": "H2* → 2 H*", "values": "as above"}, {"step": "H2* → H2(g)", "values": "as above"}], "CH2CHCH2*": [{"step": "CH2CHCH2* → CH2CHCH* + H*", "rev-vdW-DF2": [0.54, 1.05, 3.1, 4.8, 6.0], "r²SCAN+rVV10": [0.45, 1.0, 3.7, 5.3, 6.4], "optB88-vdW": [0.61, 1.13, 2.3, 4.1, 5.4], "RPBE": [0.67, 1.18, 1.8, 3.7, 5.1], "bonds_at_the_saddle": "C–H 1.65 Å", "log10_prefactor": 14.1}]}, "the_precursor_alone": {"about": "One dose and purge of the precursor on the clean face at 400 °C, in rev-vdW-DF2's simulation.", "gases_given_off_less_taken_up_per_nm2": {"H2(g)": 6.4, "Rh(CH2CHCH2)3(g)": -0.98, "C2H2(g)": 0.15}, "left_on_each_nm2": {"C2*": 3.5, "CH2CCH*": 0.52, "Rh*": 0.42}, "one_of_its_routes": "Rh(CH2CHCH2)3(g) → Rh(s) + 3 CH2CCH* + 3 H2(g)", "steps": [{"step": "Rh(CH2CHCH2)3(g) → Rh(CH2CHCH2)3*", "values": "as above"}, {"step": "Rh(CH2CHCH2)3* → Rh(CH2CHCH2)2(CH2CHCH)* + H*", "values": "as above"}, {"step": "Rh(CH2CHCH2)2(CH2CHCH)* → Rh(CH2CHCH2)2* + CH2CHCH*", "values": "as above"}, {"step": "Rh(CH2CHCH2)2* → Rh(CH2CHCH2)(CH2CHCH)* + H*", "values": "as above"}, {"step": "Rh(CH2CHCH2)(CH2CHCH)* → Rh(CH2CHCH2)* + CH2CHCH*", "values": "as above"}, {"step": "Rh(CH2CHCH2)* → Rh(CH2CHCH)* + H*", "values": "as above"}, {"step": "Rh(CH2CHCH)* → Rh* + CH2CHCH*", "values": "as above"}, {"step": "CH2CHCH* → CH2CCH* + H*", "times": "3", "values": "as above"}, {"step": "2 H* → H2*", "times": "3", "values": "as above"}, {"step": "H2* → H2(g)", "times": "3", "values": "as above"}, {"step": "Rh* → Rh(s)", "values": "as above"}]}, "by_thermodynamics": {"about": "Each reactant's most favourable overall reaction by itself or with the film, whatever its rate, among the calculated solids and this network's gases, by rev-vdW-DF2's free energy at 300 °C.", "Rh(CH2CHCH2)3": {"reaction": "Rh(CH2CHCH2)3(g) → Rh(s) + 21/4 C(s) + 15/4 CH4(g)", "electronic energy, and free energy at 200, 300 and 400 °C with each gas at 1 bar, in eV": {"rev-vdW-DF2": [-5.27, -6.95, -7.27, -7.58], "r²SCAN+rVV10": [-5.4, -7.09, -7.41, -7.71], "optB88-vdW": [-5.31, -6.99, -7.31, -7.62], "RPBE": [-4.77, -6.46, -6.78, -7.08]}, "agreement": "The functionals agree on the sign at 300 °C, where they differ by up to 0.63 eV, or 9% of its mean size."}, "AlCl3": {"reaction": "AlCl3(g) → 1/2 [AlCl3]2(g)", "electronic energy, and free energy at 200, 300 and 400 °C with each gas at 1 bar, in eV": {"rev-vdW-DF2": [-0.63, -0.22, -0.14, -0.06], "r²SCAN+rVV10": [-0.72, -0.3, -0.23, -0.15], "optB88-vdW": [-0.65, -0.24, -0.16, -0.08], "RPBE": [-0.46, -0.05, 0.03, 0.11]}, "agreement": "The functionals disagree on the sign at 300 °C, where they differ by up to 0.26 eV, or 186% of its mean size."}, "H2": "none"}, "decomposition_in_the_gas": {"method": "Single points in Gaussian bases in our DFT code, on PBE0-D3(BJ) structures, for the single steps that a search with the learned potential OrbMol-v2 found likeliest. Saddles have transition-state theory's rates, and bonds that break without one a ceiling, from rejoining at every collision. The rates are for 10 Pa of the vapour in 100 Pa of N2, and are forward ones alone, so less is lost where the products rejoin. Surfaces, chains and routes of several steps aren't counted, and can be far faster. Against 5 measured rates of silanes' and aluminium alkyls' eliminations at high pressure, the rates were off by a mean factor of 18.1 in ωB97M-V, 19.8 in PBE0-D3(BJ) and 86.0 in r²SCAN-D4. As free-energy barriers, in ωB97M-V, 8 differences between them of over 0.2 eV (0.68 on average) were 29% off, and 100% had the right sign. So ωB97M-V missed our pass mark (tenfold, with differences under 50% off and 85% right in sign). No transition metal's rate was checked, nor the slowing at low pressure. These rates aren't in the simulation.", "Rh(CH2CHCH2)3": {"fastest_at_400_°C": "Rh(CH2CHCH2)3 → Rh(CH2CHCH2)2 + CH2CHCH2", "doubts": ["Some of these results are doubtful; see the notes after them."], "log10 of a ceiling on the calculated channels' forward rate per second at 200, 300 and 400 °C": {"ωB97M-V": [-1.8, 1.6, 3.9], "PBE0-D3(BJ)": [-2.3, 1.6, 4.2], "r²SCAN-D4": [-3.0, 1.0, 3.7], "ωB97M(2)": [-7.4, -2.7, 0.6], "CCSD(T)": [-5.3, -1.0, 2.1]}, "notes_on_the_results": {"doubts": ["The total lacks Rh(CH2CHCH2)3 → RhH(CH2CHCH2)2 + CH2CCH2, which has no rate but may be faster.", "ωB97M-V's energy of Rh(CH2CHCH2)3 → Rh(CH2CHCH2)2 + CH2CHCH2 is 34 kJ/mol below CCSD(T)'s 261 (both electronic), so the main value is unsure.", "The energy of Rh(CH2CHCH2)3 → Rh(CH2CHCH2)2 + CH2CHCH2 by ωB97M(2) lies 51 kJ/mol outside the other functionals' 221 to 227 (all electronic). Either side may be wrong."]}}, "AlCl3": {"fastest_at_400_°C": "AlCl3 → AlCl2 + Cl", "log10 of a ceiling on the calculated channels' forward rate per second at 200, 300 and 400 °C": {"ωB97M-V": [-40.4, -30.4, -24.0], "PBE0-D3(BJ)": [-38.6, -28.8, -22.6], "r²SCAN-D4": [-38.8, -29.1, -22.9], "ωB97M(2)": [-39.3, -29.6, -23.4], "CCSD(T)": [-39.3, -29.6, -23.4]}, "notes_on_the_results": {"doubts": ["The splitting of Al2Cl6 isn't counted as decomposition. In ωB97M-V, 0.134% of the formula units in 10 Pa are single AlCl3 at 100 °C, and 99.8% at 400 °C. The total lacks their reactions with each other, and the oligomers' own channels."]}}, "H2": {"fastest_at_400_°C": "H2 → 2 H", "log10 of a ceiling on the calculated channels' forward rate per second at 200, 300 and 400 °C": {"ωB97M-V": [-39.8, -31.6, -25.8], "PBE0-D3(BJ)": [-38.0, -30.1, -24.5], "r²SCAN-D4": [-39.4, -31.3, -25.6], "ωB97M(2)": [-39.8, -31.6, -25.8], "CCSD(T)": [-40.2, -31.9, -26.1]}}}}, "simulated_growth": {"about": "Simulated every 25 °C. Growth is the metal's atoms a nm² in the last cycle, and counts from 0.15. It's unlimited, as in chemical vapour deposition, if it's over 30 or if a dose of the precursor by itself still deposits over a quarter as much after 200 to 1,900 s of it, on the shared steps, which lack any traps or routes that this cycle's add. That deposit may then still be changing, by tenfold or more. What one reactant deposits otherwise is named at about that share, and etching is a net loss of the metal. Such rates assume an endless supply of gas. Self-limited growth needn't be saturated, since the cycle may clear the residues that stop a reactant by itself. A window is where growth is self-limited, the metal's share of the deposit is within 9 at.% of the film's, the precursor doesn't go on depositing with its residues, and no foreign solid is named. One is named only if it's favoured at the end of every dose (in unlimited growth, of the precursor's), among the elements and the incomplete set of compounds, nearly all binary, that were calculated. The face also has to hold over one atom a nm² of each of its foreign elements, even if only in whole ligands, so a solid may be favoured within a window too. Of several, the one that gains most for each of its atoms is named, though another may be more stable. All four functionals put every checked deposition from a halide, a carbonyl or RuO4 too far uphill, by about half of its enthalpy's mean size, so a lack of growth, or etching, may be false even where they agree.", "doubt": "The precursor's carbon has no sink in the model's main runs, so any that stays shuts the face, and limits the growth by assumption. A lack of deposition by the precursor alone, or a window's upper end, is therefore no sign that it's stable. In the other limit, if its carbon can also become graphite with no barrier, which may be too easy, the precursor alone first goes on depositing at 325 °C in rev-vdW-DF2. Only bare C atoms and chains become graphite, so any other fragments can jam the face, and delay that by over 100 K. Whether rev-vdW-DF2 has a window rests on which adsorbates are assumed to crowd each other.", "rev-vdW-DF2": {"outcomes": {"50 to 100 °C": "no growth of RhAl", "125 to 200 °C": "self-limited growth, off the film's composition", "225 to 575 °C": "self-limited growth", "600 to 650 °C": "self-limited growth, off the film's composition"}, "°C": [100, 150, 200, 250, 300, 350, 400], "Rh in a cycle": [0.044, 1.2, 1.6, 1.3, 1.2, 1.1, 0.98], "Al in a cycle": [0, 0.023, 0.73, 1.3, 1.2, 1.1, 0.98], "Rh from the precursor alone, with no sink for its carbon": [0, 0, 0, 0, 0, 0, 0], "Rh from the precursor alone, if its residues can form solids, and its carbon graphite, with no barrier": [0, 0, 0, 0, 0.087, 2.4, 26], "earlier_cycles_that_did_grow_where_the_last_doesn't,_if_ten_or_more": {"100 °C": 11}, "C left in broken ligands by its first dose": [7.3, 7.8, 9.5, 11, 11, 9.7, 8.5], "at_100_°C_where_the_cycles_give_no_growth": {"left_on_each_nm2": {"Cl*": 5.5, "CH2CCH*": 2.5, "Rh(CH2CHCH2)(CH2CHCH)*": 0.73, "H*": 0.074}, "most_limiting_step": "None was confirmed. Making Rh(CH2CHCH2)2* → Rh(CH2CHCH2)* + CH2CHCH2* ten times faster both ways raises the growth a few cycles later from 0.044 to 0.17, the most of 11 tried that pile up no residue, but that gain fades. Over the last 20 of 200 more cycles the mean growth is 0.062 with that haste, and 0.043 without. No other step was followed so long."}}, "r²SCAN+rVV10": {"outcomes": {"50 to 75 °C": "no growth of RhAl", "100 to 275 °C": "self-limited growth, off the film's composition", "300 to 650 °C": "self-limited growth"}, "°C": [100, 150, 200, 250, 300, 350, 400], "Rh in a cycle": [0.16, 0.81, 2.0, 1.8, 1.5, 1.4, 1.3], "Al in a cycle": [0, 0, 0.074, 0.65, 1.1, 1.3, 1.3], "Rh from the precursor alone, with no sink for its carbon": [0, 0, 0, 0, 0, 0, 0], "Rh from the precursor alone, if its residues can form solids, and its carbon graphite, with no barrier": [0, 0, 0, 0, 0, 0, 1.3], "still_changing_in_the_last_cycle": "100 to 125 °C", "C left in broken ligands by its first dose": [7.3, 7.4, 7.6, 8.2, 10, 12, 11], "at_75_°C_where_the_cycles_give_no_growth": {"left_on_each_nm2": {"H*": 4.7, "Cl*": 2.8, "Rh(CH2CHCH2)(CH2CHCH)*": 2.1, "AlCl3*": 0.83}, "most_limiting_step": "Rh(CH2CHCH2)2* → Rh(CH2CHCH2)* + CH2CHCH2*, in the dose and purge of H2. Its barrier on the bare face is 0.77 eV. Made ten times faster both ways, it raises the growth a few cycles later from 0.015 to 0.055, the most of 14 tried that pile up no residue. Over the last 20 of 200 more cycles the mean growth is 0.051 with that haste, and 0.015 without."}}, "optB88-vdW": {"outcomes": {"50 to 100 °C": "no growth of RhAl", "125 to 150 °C": "self-limited growth, off the film's composition", "175 °C": "self-limited growth, off the film's composition, with solid C favoured", "200 to 225 °C": "self-limited growth, off the film's composition", "250 to 525 °C": "self-limited growth", "550 to 650 °C": "self-limited growth, off the film's composition"}, "°C": [100, 150, 200, 250, 300, 350, 400], "Rh in a cycle": [0.051, 0.92, 1.5, 1.2, 1.1, 0.98, 0.92], "Al in a cycle": [0, 0.006, 0.19, 1.1, 1.1, 0.98, 0.92], "Rh from the precursor alone, with no sink for its carbon": [0, 0, 0, 0, 0, 0, 0], "Rh from the precursor alone, if its residues can form solids, and its carbon graphite, with no barrier": [0, 0, 0, 0, 0.39, 9.0, 45], "still_changing_in_the_last_cycle": "50 to 75 °C", "earlier_cycles_that_did_grow_where_the_last_doesn't,_if_ten_or_more": {"75 °C": 22, "100 °C": 10}, "C left in broken ligands by its first dose": [6.6, 8.2, 9.3, 11, 9.4, 8.7, 8.1], "at_100_°C_where_the_cycles_give_no_growth": {"left_on_each_nm2": {"Cl*": 4.9, "CH2CCH*": 3.5, "AlCl3*": 0.25, "AlCl2*": 0.11}, "most_limiting_step": "None was found within a few cycles, but making H2* → H2(g) ten times faster both ways helps later. Over the last 20 of 200 more cycles the mean growth is 0.08 with that haste, and 0.051 without. No other step was followed so long."}}, "RPBE": {"outcomes": {"50 to 650 °C": "no growth of RhAl"}, "°C": [100, 150, 200, 250, 300, 350, 400], "Rh in a cycle": [0, 0, 0, 0, 0, 0, 0], "Al in a cycle": [0, 0, 0, 0, 0, 0, 0], "Rh from the precursor alone, with no sink for its carbon": [0, 0, 0, 0, 0, 0, 0], "Rh from the precursor alone, if its residues can form solids, and its carbon graphite, with no barrier": [0, 0, 0, 0, 0, 0, 0], "still_changing_in_the_last_cycle": "550 °C", "where_the_film_loses_almost_only_Al,_which_can't_last": "575 to 600 °C", "C left in broken ligands by its first dose": [0, 0, 0, 0, 0, 0, 0], "at_400_°C_where_the_cycles_give_no_growth": {"left_on_each_nm2": {}}}, "rev-vdW-DF2, if every adsorbate crowds every other": {"50 to 175 °C": "no growth of RhAl", "200 to 650 °C": "self-limited growth, off the film's composition"}, "rev-vdW-DF2, if a metal atom can join or leave the film with one halogen, as at a kink": {"50 to 100 °C": "no growth of RhAl", "125 to 200 °C": "self-limited growth, off the film's composition", "225 to 575 °C": "self-limited growth", "600 to 650 °C": "self-limited growth, off the film's composition"}}, "one_simulated_cycle": {"about": "Cycle 27 of rev-vdW-DF2's simulation at 325 °C, on each nm². Only the largest amounts are given.", "doses": [{"dose": "Rh(CH2CHCH2)3", "gases_given_off_less_taken_up": {"H2(g)": 5.1, "Rh(CH2CHCH2)3(g)": -1.1, "CH3CHCH2(g)": 0.012}, "left_after_its_purge": {"CH2CCH*": 2.3, "C2*": 1.7, "Cl*": 0.49, "Rh*": 0.24}, "change_in_solids": {"RhAl(s)": 0.49, "Rh(s)": 0.42}}, {"dose": "AlCl3", "gases_given_off_less_taken_up": {"AlCl3(g)": -0.9, "[AlCl3]2(g)": -0.12, "H2(g)": 0.054, "C2H2(g)": 0.024, "HCl(g)": 0.018}, "left_after_its_purge": {"Cl*": 3.4, "CH2CCH*": 2.2, "C2*": 1.7, "AlCl*": 0.47}, "change_in_solids": {"RhAl(s)": 0.66, "Rh(s)": -0.42}}, {"dose": "H2", "gases_given_off_less_taken_up": {"H2(g)": -8.5, "HCl(g)": 3.4, "CH3CHCH2(g)": 2.2, "C2H4(g)": 1.7}, "left_after_its_purge": {"AlCl*": 0.49}, "change_in_solids": {}}]}, "simulated_window_up_to_400_°C": {"rev-vdW-DF2": "225 to 400 °C", "r²SCAN+rVV10": "300 to 400 °C", "optB88-vdW": "250 to 400 °C", "RPBE": "none", "agreement": "The functionals disagree on whether there is one.", "rev-vdW-DF2, if every adsorbate crowds every other": "none", "rev-vdW-DF2, if a metal atom can join or leave the film with one halogen, as at a kink": "225 to 400 °C", "what the precursor's own deposition leaves of each window if its carbon can also become graphite with no barrier": {"rev-vdW-DF2": "225 to 300 °C", "r²SCAN+rVV10": "300 to 375 °C", "optB88-vdW": "250 to 275 °C"}, "caveat": "Within rev-vdW-DF2's window, a long dose of the precursor by itself favours solid C. It might go on decomposing on that solid, which the model can't show, so a real window may end far lower.", "solids_within_a_cycle": "At 325 °C rev-vdW-DF2 favours solid C after Rh(CH2CHCH2)3, by 1.25 eV an atom; and C after AlCl3, by 1.42 eV an atom. The model keeps such atoms on top, for another dose to remove, so a real film may be less pure, or that solid.", "self-limited growth, without the window's other conditions": {"rev-vdW-DF2": "125 to 400 °C", "r²SCAN+rVV10": "100 to 400 °C", "optB88-vdW": "125 to 400 °C", "RPBE": "none"}}}